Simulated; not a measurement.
{"formula": "Y2Ag3ScTe6", "space_group": "C2/m", "property": "orbital make-up of the electronic states", "method": {"name": "r²SCAN+rVV10, with Löwdin's projections of the states", "program": "our DFT code", "known_error": "In our tests on 61 crystals, our DFT code and VASP agreed within 0.05 eV on a centre and 1 point on a share nine times in ten, but another choice of orbitals often changes a share by 10 to 60% of itself, and typically moves a centre by 0.1 eV, or by 0.3 for an early metal's d and 0.7 for a metal's p."}, "notes": ["Our DFT code projects the states on free atoms' orbitals, made orthogonal by Löwdin's method, and our own script averages over energy, so counts and shares are approximate.", "A shell's centre is the mean energy of the middle 80% of its filled states, over all its element's atoms, and its marks are the means around their 10% and 90% points. Its count includes its share of the bonds, so a formally empty shell has one too.", "Energies are from the valence-band top, and states are counted down to −12 eV, or −17 for Y 4d, Sc 3d, Te 5s and Te 5p. A shell may have gaps between its marks, so its centre is a mean and needn't be a level. Weight in a distant band can pull a mark far out, and the centre too.", "The shares of the highest filled and the lowest empty state are means over any states that are degenerate with them. Those within 0.3 eV can differ, since a flatter band nearby can outweigh that state.", "The rest of the states lies in shells that aren't named, such as most elements' outer s, or in no orbital, as between the atoms. Most metals' empty p shells aren't projected on, so their neighbours' counts and shares take in part of that weight.", "The d shells of Y and Sc are wide enough to take in part of the neighbours' states, so their weight in the filled states can be too high.", "These states are calculated without spin–orbit coupling, which would split Te 5p.", "The remaining notes are on the crystal's structure and ground state.", "r²SCAN+rVV10 puts Cu's and Ag's filled d levels too high, so such a compound's gap is typically 0.6 to 1.1 eV too narrow, and can close.", "With spin–orbit coupling a gap in r²SCAN+rVV10 is usually too narrow, so it needn't be nearer the real one than the gap without."], "structure": {"cell": {"a": 18.908, "b": 4.291, "c": 8.459, "beta": 102.52}, "sites": [["Ag", "2a", 0, 0, 0], ["Ag", "4i", 0.3103, 0, 0.6953], ["Y", "4i", 0.3303, 0, 0.1885], ["Sc", "2c", 0, 0, 0.5], ["Te", "4i", 0.159, 0, 0.5479], ["Te", "4i", 0.1625, 0, 0.0707], ["Te", "4i", 0.4966, 0, 0.2573]], "relaxed_in": "r²SCAN+rVV10", "starting_structure": "a calculated one from the Alexandria database"}, "values": {"filled_shells": {"Ag 4d": {"electrons_per_atom": 9.9, "centre_eV": -4.13, "lower_mark_eV": -4.9, "upper_mark_eV": -2.6}, "Y 4d": {"electrons_per_atom": 1.9, "centre_eV": null, "lower_mark_eV": null, "upper_mark_eV": -1.2}, "Sc 3d": {"electrons_per_atom": 1.6, "centre_eV": -2.36, "lower_mark_eV": null, "upper_mark_eV": -1.0}, "Te 5s": {"electrons_per_atom": 1.8, "centre_eV": -11.16, "lower_mark_eV": -11.7, "upper_mark_eV": -8.9}, "Te 5p": {"electrons_per_atom": 4.7, "centre_eV": -2.7, "lower_mark_eV": -4.8, "upper_mark_eV": -0.9}}, "shares_within_0.3_eV_of_the_valence_band_top_percent": {"Te 5p": 82, "Ag 4d": 10, "Y 4d": 3, "Sc 3d": 2, "Te 5s": 1, "the rest": 2}, "shares_within_0.3_eV_of_the_conduction_band_bottom_percent": {"Y 4d": 40, "Sc 3d": 38, "Te 5p": 7, "Ag 4d": 2, "Te 5s": 1, "the rest": 13}, "shares_of_the_highest_filled_state_percent": {"Te 5p": 87, "Ag 4d": 12, "the rest": 2}, "shares_of_the_lowest_empty_state_percent": {"Y 4d": 45, "Sc 3d": 34, "Te 5p": 6, "Ag 4d": 2, "the rest": 12}}, "ground_state": {"method": "r²SCAN+rVV10", "program": "our DFT code", "energy_above_hull_meV_per_atom": 64, "magnetic_order": "none"}, "notes_on_the_results": {"notes": ["Part of Y 4d lies far down, among the s bands, which pull its lower mark down to −9.5 eV, and can pull its centre too, which comes out at −3.23 eV, so neither is given as a value.", "Part of Sc 3d lies far down, among the s bands, which pull its lower mark down to −7.0 eV, so that isn't given as a value."]}, "run_times": {"this_property": ["Our DFT code, r²SCAN+rVV10 single point with density of states (12 atoms, 196 k-points, 1,183-point k-mesh for the density of states): 66 s on 16 vCPUs (AMD EPYC)."]}}